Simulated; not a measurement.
{"step": "Co(acac)3* → Co(acac)2* + acac*", "covered_by": "N(CH3)2*, 3 in the cell, or 1.9 a nm²", "abbreviations": {"acac": "acetylacetonate, C5H7O2"}, "face": "CoSi(100)", "about": "Part of a network of reactions for the thermal atomic layer deposition of CoSi on itself. The slab was cut from the crystal at rev-vdW-DF2's lattice (a = 4.419 Å), and is 7.5 Å thick, with its lowest 50% of atoms held and Co and Si outermost. In rev-vdW-DF2 it had the lowest surface energy, by only 1 to 3%, of 29 endings of 6 low-index faces that aren't polar, each in its smallest cell, at chemical potentials midway between those of the film's equilibria with its two neighbouring solids. In rev-vdW-DF2's tests of this slab with Cl, CO and an adatom, a finer k-mesh than the energies' moved an energy of adsorption by up to 0.008 eV (0.5%), a wider cell (where the site was the same) by 0.005 eV (0.3%), and more held layers by 0.01 eV (0.7%), where the percentages are of those energies' mean size. The clean slab has no moment in rev-vdW-DF2, but r²SCAN+rVV10 has a magnetic state that is 20 meV an atom lower, which isn't used.", "method": "Plane-wave PAW DFT in our DFT code. rev-vdW-DF2 made the structures and vibrations, from starts that learned potentials proposed, and r²SCAN+rVV10, optB88-vdW and RPBE are single points on those structures. optB88-vdW is close kin to rev-vdW-DF2, so their agreement shows little. RPBE has no dispersion, so it binds large fragments too weakly, to the slab and to each other. A star marks what is adsorbed. Energies are electronic, with no zero-point energy unless they say so. PET-MAD ran with D3 dispersion. The slab is Co64Si64, with its lowest 64 atoms held, in a cell of 1.56 nm² by 27.5 Å, with a dipole correction. Its k-mesh is 2×2 shifted for structures and 2×2 shifted for energies, which are extrapolated from a Gaussian smearing of 0.2 eV. Each energy had a search for lower electronic states. rev-vdW-DF2's also tested for a magnet, and the other methods have spin only where it found one. In a bond or a structure the slab's atoms are marked (s) and the layer's (l), and z is from the slab's highest atom under the layer alone. Atoms count as bonded within 1.22 times the sum of their covalent radii plus 0.1 Å, and hollows of different stacking aren't told apart. Wavenumbers are with the slab held still, so by the reduced mass the stretch of a bond to one of its atoms is too low, by up to about half where that atom is much the lighter. The layer is held still too, so the stretch of a heavy atom's bond to one of its light atoms can be several times too low. The layer's copies are spectators, and whatever the equation names is added to them. Every structure has that same count, which stay whole on the slab but are arranged anew, and its energy is taken against the layer alone, as its own search arranged it, which needn't be the lowest way. What is added can squeeze the spectators into the rest of a small cell, which can cost more than on a wide face at this coverage. Only a metal atom that is added, bare or in a complex, may bond to spectators, and not if one of its ligands is their like. Any other bond to one counts as another species, and so as another step. Whether such a layer would form, or last at a process's temperature, isn't tested here. Each reactant and product is at its lowest found, in a cell of its own with the whole layer. But Co(acac)3* was sought by landing the free molecule, so a lower form may lie behind a barrier. A path may pass through such a form, and the values still count from the given one.", "the_layer_alone_in_rev-vdW-DF2": {"copies_by_their_bonds": {"N to 1 Co and 1 Si": 3}}, "search": "The learned potential PET-MAD began 64 scans, and refined the lowest. DFT tried 1 of its lowest paths, and a lower one may exist. Moves between sites, of the spectators too, are taken to be faster than the step.", "known_errors": ["Against 15 barriers of small molecules on Ru, Rh, Ir and NiAl, derived from measurements (three are those of functionals that match molecular beams, one of them RPBE), the mean absolute error was 0.41 eV (46% of the mean size) in rev-vdW-DF2, 0.50 (55%) in r²SCAN+rVV10, 0.35 (39%) in optB88-vdW and 0.16 (18%) in RPBE. On average rev-vdW-DF2 put the 7 from the gas 0.56 eV (77%) too low, the 5 splittings on the surface 0.29 eV (31%) too low and the 3 recombinations 0.28 eV (22%) too high. In rev-vdW-DF2, 29 differences between them of over 0.2 eV (0.87 on average) were 58% off, and 86% had the right sign. So rev-vdW-DF2 missed our pass mark (0.2 eV and 25%, with differences under 50% off and 85% right in sign). RPBE met it. Trends between faces are barely tested. No measured case had a halogen, a precursor or a large ligand, or was on Mo or a silicide.", "In all 26 whole reactions that were checked against tabulated enthalpies (of metal halides, carbonyls and RuO₄), all four methods put the way from the gaseous precursor to the film too far uphill, by a mean 1.6 to 1.9 eV a molecule (47% to 57% of the mean size). Their spread doesn't show this error, and how it's shared among the steps is unknown.", "That check is of clean faces. Among spectators only two values were checked, water's binding among O on Ru and CO's barrier to burning among O on Rh (with 0.44 of a layer, against the measured 0.5), and the mean absolute error was 0.18 eV (20% of the mean size) in rev-vdW-DF2, 0.33 (37%) in r²SCAN+rVV10, 0.18 (21%) in optB88-vdW and 0.27 (30%) in RPBE. These are too few for a pass.", "A lower arrangement may exist. A fragment that is no step's reactant has seldom had such a start.", "Of 161 random states and tops on covered faces, a search twice as long from another seed found one lower by over 0.1 eV for 29 (18%), by 1.12 eV at most, and only a higher one for 25. It found one for 1 of the 2 that had none.", "In 14 random cases with no spin in the narrower cells, VASP's r²SCAN+rVV10 gave the saddles' heights over their two ends within 0.008 eV of this program's on average (1.0% of their mean size), and 0.04 eV at worst."], "outcome": "The top is a saddle that was converged on DFT's forces, with a negative curvature along its mode. DFT relaxations from its two sides gave the structures before and after it. Those could stop at 0.05 eV/Å, so either may be a shelf and no true minimum. It's the highest point of a path of several stages, not all of which DFT followed. The reactants are still whole on both sides of this saddle, so it only changes how they're bound. A further search went on from there towards the products, and its top lies 0.09 eV lower in rev-vdW-DF2.", "top_above_the_reactants_eV": {"covered": {"rev-vdW-DF2": 0.6, "optB88-vdW": 0.53, "RPBE": 0.28}}, "top_above_the_free_molecule_eV": {"covered": {"rev-vdW-DF2": -0.51, "optB88-vdW": -0.83, "RPBE": 3.12, "signs": "differ, but only by RPBE's"}}, "rates": {"about": "By transition-state theory, at kT/h over the highest in free energy of the top and the two sides, with no tunnelling, diffusion or count of equivalent paths. Where two fragments meet, a constant is per site, and is to be multiplied by both coverages. The adsorbate's atoms vibrate harmonically on a rigid slab, with imaginary modes and those under 50 cm⁻¹ raised to that, which understates the entropy of what is loosely bound. They leave out the layer's own vibrations and the entropy of its arrangements. The products apart have no energy here, so no rise to them is counted.", "°C": [200, 300, 400], "forward": {"rev-vdW-DF2_zero_point_change_to_the_top_eV": -0.04, "rev-vdW-DF2_prefactor_over_the_top_at_300_°C_per_s": "2.1e+13", "log10_rate_constant_per_s": {"rev-vdW-DF2": [7.2, 8.3, 9.1], "r²SCAN+rVV10": [5.1, 6.6, 7.6], "optB88-vdW": [8.0, 9.0, 9.7], "RPBE": [10.6, 11.2, 11.6], "range": [5.5, 4.6, 4.0], "range_without_RPBE": [2.9, 2.4, 2.1]}}, "from_the_gas": {"about": "Of an ideal gas that is trapped at every collision, and then either leaves or takes this step, on 15 sites a nm². It assumes a free way to where the path begins, which may be a ready hole in the layer, so the real chance may be orders of magnitude lower.", "collisions_per_site_and_s_at_10_Pa": [4300.0, 3900.0, 3600.0], "log10_chance_per_collision_if_the_way_in_is_free": {"rev-vdW-DF2": [-3.0, -3.9, -4.5], "r²SCAN+rVV10": [-0.5, -1.8, -2.7], "optB88-vdW": [-0.1, -1.1, -2.1], "RPBE": [-41.6, -35.8, -31.7], "range": [41.5, 34.7, 29.6], "range_without_RPBE": [2.9, 2.8, 2.4]}}}, "in_rev-vdW-DF2": {"apart": {"Co(acac)3*": "C to 1 Co (×2); O to 1 Si; O to 1 Co"}, "along_the_path": {"before": {"eV_against_the_top_on_the_structures_mesh": -0.59, "parting_Co1–O15_Å": 1.92, "bonded": "C to 1 Co (×2); O to 1 Si; O to 1 Co"}, "top": {"eV_against_the_top_on_the_structures_mesh": 0.0, "parting_Co1–O15_Å": 1.94, "bonded": "C to 1 Co (×2); O to 1 Si; O to 1 Co"}, "after": {"eV_against_the_top_on_the_structures_mesh": -0.27, "parting_Co1–O15_Å": 1.96, "bonded": "C to 1 Co (×2); O to 1 Si; O to 1 Co (×2)"}}, "at_the_top": {"bonds_to_the_slab_Å": {"C8–Co(s)": [2.1], "C10–Co(s)": [2.07], "O15–Si(s)": [1.76], "O29–Co(s)": [2.02]}, "own_bonds_Å": {"C2–C6": 1.5, "Co1–O7": 2.08, "C6–O7": 1.26, "C6–C8": 1.45, "C8–C10": 1.43, "C10–C11": 1.5, "Co1–O15": 1.94, "C10–O15": 1.43, "C16–C20": 1.52, "C20–O21": 1.25, "C20–C22": 1.44, "C22–C24": 1.38, "C24–C25": 1.5, "Co1–O29": 1.94, "C24–O29": 1.34, "C30–C34": 1.51, "Co1–O35": 1.86, "C34–O35": 1.28, "C34–C36": 1.4, "C36–C38": 1.4, "C38–C39": 1.51, "Co1–O43": 1.86, "C38–O43": 1.28}, "bader_charge_e": -1.25, "bader_charges_e": {"Co1": 1.27, "C2": -0.02, "C6": 0.85, "O7": -1.11, "C8": -0.13, "C10": 0.33, "C11": 0.03, "O15": -1.25, "C16": -0.01, "C20": 0.88, "O21": -1.12, "C22": -0.06, "C24": 0.59, "C25": 0.01, "O29": -1.1, "C30": 0.02, "C34": 0.73, "O35": -1.09, "C36": -0.06, "C38": 0.74, "C39": 0.02, "O43": -1.09}, "work_function_eV": {"the_layer_alone": 3.86, "with_it": 3.37}, "moment_of_the_cell_μB": 1.2, "wavenumbers_cm-1": "117i 39 49 57 63 79 89 92 95 99 105 105 113 115 125 134 137 156 168 174 183 195 203 229 239 244 261 262 279 286 291 312 326 343 353 371 397 421 432 435 458 463 486 508 528 539 580 602 624 632 640 649 671 677 760 769 777 825 876 910 912 932 942 954 965 983 988 991 995 1001 1006 1007 1013 1017 1019 1101 1148 1173 1182 1204 1245 1275 1314 1320 1325 1336 1337 1344 1347 1385 1390 1397 1402 1404 1406 1408 1416 1422 1423 1424 1429 1430 1447 1483 1509 1522 1527 1580 2777 2820 2928 2944 2947 2948 2963 2991 2993 2998 2999 3018 3035 3044 3045 3046 3047 3081 3093 3112 3126", "to_the_nearest_spectators_Å": ["H14–H(l) 1.92", "H27–H(l) 2.01", "H9–C(l) 2.35"], "structure_Å": "Co1 0.00 0.00 3.16; C2 0.46 4.28 2.95; H3 1.41 4.23 3.49; H4 -0.29 4.81 3.56; H5 0.59 4.87 2.02; C6 -0.02 2.90 2.61; O7 0.73 1.93 2.88; C8 -1.36 2.79 2.06; H9 -2.01 3.60 2.38; C10 -2.02 1.55 1.76; C11 -3.34 1.21 2.37; H12 -3.17 0.68 3.32; H13 -3.94 0.55 1.72; H14 -3.90 2.13 2.57; O15 -1.18 0.40 1.66; C16 -0.89 -4.52 3.32; H17 -1.97 -4.58 3.11; H18 -0.74 -4.53 4.42; H19 -0.37 -5.39 2.90; C20 -0.34 -3.23 2.75; O21 -1.13 -2.34 2.35; C22 1.09 -3.08 2.75; H23 1.66 -3.93 3.13; C24 1.81 -1.96 2.40; C25 3.28 -1.92 2.72; H26 3.39 -1.43 3.70; H27 3.69 -2.94 2.78; H28 3.85 -1.36 1.97; O29 1.27 -0.82 1.94; C30 -2.34 1.38 6.31; H31 -2.16 1.54 7.38; H32 -2.60 2.35 5.85; H33 -3.21 0.72 6.18; C34 -1.14 0.80 5.62; O35 -1.28 0.63 4.35; C36 0.02 0.46 6.34; H37 0.04 0.65 7.41; C38 1.13 -0.14 5.74; C39 2.33 -0.53 6.56; H40 2.19 -0.31 7.63; H41 3.22 0.02 6.20; H42 2.54 -1.60 6.44; O43 1.23 -0.42 4.49; Co(s) -1.77 2.62 0.01; Si(s) -0.74 0.42 -0.05; Co(s) 1.38 -0.62 -0.07; H(l) -5.69 1.79 1.97; H(l) 3.55 -4.92 3.10; C(l) -3.45 5.45 2.28"}}, "notes": ["On the clean face's lowest proposed path DFT found no saddle, as it only rises towards the products, so there is no top to compare.", "In RPBE the reactant lies above the free molecule at this structure, so barriers and rates from that state mean little there."], "doubts": ["The barrier to getting through the layer from the gas has no estimate here, and may be what limits this step.", "Some of these results are doubtful; see the notes after them."], "notes_on_the_results": {"doubts": ["The top has a moment, but r²SCAN+rVV10 would make the whole slab a magnet. So that method ran without spin, and its energy includes rev-vdW-DF2's change with spin, of -0.30 eV."]}, "run_times": ["a search for a fragment's layers with the learned potential PET-MAD (218 atoms): 4,322 s on 16 vCPUs (AMD EPYC).", "anneals by molecular dynamics, and relaxations with a learned potential, and not DFT (155 atoms): 152 s on one shared H100.", "relaxations with a learned potential, and not DFT (155 atoms): 2 s on one shared H100.", "rev-vdW-DF2 relaxation of a slab in our DFT code, 4 runs (155 atoms): 163 to 366 s each on 16 vCPUs (AMD EPYC, Intel Xeon).", "rev-vdW-DF2 single point on a slab in our DFT code, with a search for lower electronic states, 5 runs (155 to 198 atoms): 54 to 5,272 s each on 16 vCPUs (AMD EPYC, Intel Xeon).", "a search for a fragment's poses with the learned potential PET-MAD (171 atoms): 3,131 s on 16 vCPUs (AMD EPYC).", "a search for a step's saddles with the learned potential PET-MAD, 3 runs (171 to 198 atoms): 4,736 to 11,381 s each on 16 vCPUs (AMD EPYC).", "a search for a fragment's poses among spectators with the learned potential PET-MAD (198 atoms): 1,111 s on 16 vCPUs (AMD EPYC).", "rev-vdW-DF2 search for a saddle and its ends in our DFT code, with the learned potential PET-MAD choosing the steps, 2 runs (198 atoms): 8,956 to 11,745 s each on 16 vCPUs (Intel Xeon).", "r²SCAN+rVV10 single point on a slab in our DFT code, with a search for lower electronic states, 2 runs (155 to 198 atoms): 450 to 503 s each on 16 vCPUs (AMD EPYC, Intel Xeon).", "optB88-vdW single point on a slab in our DFT code, with a search for lower electronic states, 2 runs (155 to 198 atoms): 67 to 1,013 s each on 16 vCPUs (AMD EPYC).", "RPBE single point on a slab in our DFT code, with a search for lower electronic states, 2 runs (155 to 198 atoms): 42 to 2,565 s each on 16 vCPUs (AMD EPYC, Intel Xeon).", "rev-vdW-DF2 force constants of an adsorbate by finite differences in our DFT code, 8 runs (198 atoms): 2,464 to 8,992 s each on 16 vCPUs (Intel Xeon)."]}